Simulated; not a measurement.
{"formula": "YAgSb2", "space_group": "P4/nmm", "property": "electron–phonon coupling and superconductivity", "method": {"name": "Harmonic phonons and their coupling to the electrons by linear response in PBEsol, with spin–orbit coupling, and then the isotropic Eliashberg equations, with an assumed μ* of 0.13, the conventional value (arXiv:cond-mat/9604124), which we take at the phonons' root mean square energy", "program": "dft", "known_error": "In our tests on 11 heavy superconductors it gave 0.4 to 3.4 times the measured transition temperatures, and typically 0.8 times."}, "notes": ["The mesh of phonons stands for a supercell 12 Å wide. The electrons' smearing of 0.4 eV, with which the phonons were calculated, can hide a weak charge-density wave. For the sums over the Fermi surface, the phonons and their coupling were interpolated onto a much denser mesh.", "A transition temperature of zero means that none was found down to 0.1 K.", "It's in PBEsol since the DFT code's linear response in r²SCAN doesn't take spin–orbit coupling."], "caution": "Some of these results are doubtful; see the notes after them.", "structure": {"origin_choice": 2, "cell": {"a": 4.289, "c": 10.705}, "sites": [["Y", "2c", 0.25, 0.25, 0.2675], ["Ag", "2a", 0.75, 0.25, 0], ["Sb", "2b", 0.75, 0.25, 0.5], ["Sb", "2c", 0.25, 0.25, 0.8197]], "relaxed_in": "r²SCAN", "starting_structure": "a calculated one from the Materials Project"}, "values": {"electron_phonon_coupling_lambda": 0.32, "lambda_by_the_element_that_moves": {"Y": 0.08, "Ag": 0.06, "Sb": 0.17}, "three_lowest_branches_share_of_lambda_percent": 16, "most_strongly_coupled_share_of_the_zone_that_gives_half_of_lambda_percent": 39, "superconducting_temperature_K": 0.0, "superconducting_temperature_at_other_mu_star_K": {"0.10": 0.12, "0.16": 0}, "superconducting_temperature_anisotropic_K": 0.0, "sommerfeld_coefficient_with_phonon_enhancement_mJ_per_K2_per_mol_of_formula_units": 3.7, "states_of_both_spins_at_fermi_level_per_eV_per_atom": 0.29, "plasma_energy_eV": 4.3, "root_mean_square_fermi_speed_1e6_m_per_s": 0.76, "coupling_weighted_logarithmic_mean_phonon_energy_meV": 12, "coupling_weighted_root_mean_square_phonon_energy_meV": 14, "lambda_times_mean_square_phonon_energy_meV2": 66, "phonon_energy_below_which_half_of_lambda_lies_meV": 14, "highest_phonon_energy_meV": 21}, "ground_state": {"method": "r²SCAN", "program": "dft", "energy_above_hull_meV_per_atom": 0, "magnetic_order": "none"}, "notes_on_the_results": {"notes": ["The values aren't for the structure given, but for the one to which it relaxes again in PBEsol without spin–orbit coupling, where its volume is 4.7% smaller and its cell's proportions change by 4%.", "With an eighth of the points on the mesh for the Fermi surface, λ comes out 14% lower. The density of states on the mesh for the Fermi surface is 3% above the converged one, so λ is probably about as much too high. The figure that is given for the states at the Fermi level is the converged one, and not the mesh's. The phonons' own mesh wasn't refined. At q = (0, 0, 0.5), q = (0.5, 0, 0.5) and q = (0.5, 0.5, 0.5) in the reciprocal axes of the cell that is given, where a distortion would double the primitive cell, the phonons are merely interpolated, so an instability there could be missed."]}, "run_times": {"this_property": ["PBEsol single point, 2 runs (8 atoms): 5 s (64 k-points) and 10 s (486 k-points) on 4 vCPUs (AMD EPYC).", "PBEsol relaxation, 2 runs (8 atoms): 12 s (196 k-points, 6 steps) and 20 s (486 k-points, 5 steps) on 4 vCPUs (AMD EPYC).", "PBEsol+SOC DFPT electron–phonon coupling with its ground state, Boltzmann resistivity and Eliashberg equations (8 atoms, 216 k-points, 8-point q-mesh, 4,096-point fine k- and q-mesh): 41 min on 60 vCPUs (AMD EPYC).", "Together these used 41 vCPU-hours."]}}